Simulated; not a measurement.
{"formula": "CdHfCl6", "space_group": "P-31c", "property": "relaxed structure and formation energy", "method": {"name": "r²SCAN+rVV10", "program": "dft", "known_error": "On layered crystals in our tests, it missed measured formation enthalpies by 0.08 eV per atom and volumes by 1.9% on average. Its competing phases and elements may have used any of our builds. Put on one zero, their energies agreed within 0.13 meV per atom in nine of ten, but about one magnetic run in fifty ended in another state."}, "notes": ["The values with spin–orbit coupling rest on a further run, with no atom moved. All the others leave it out.", "The hull is built from a list of measured and predicted phases of these elements, in the same method. Most of those were relaxed by a learned potential and then loosely by DFT, which in a few left the potential's cell as it was.", "In our tests the cohesive energies of 22 transition metals missed by 0.4 eV per atom on average, and a compound carries its elements' errors in proportion.", "Through its 6 Cl, Cd shares edges with 3 Hf. Through its 6 Cl, Hf shares edges with 3 Cd.", "The formation energy is relative to hcp Cd, hcp Hf and Cl₂ molecules.", "Our list of phases has no other structure of this formula, so none was compared.", "The gap of a halide in r²SCAN+rVV10 is typically 25 to 35% too narrow, by our tests."], "values": {"formation_energy_eV_per_atom": -1.895, "energy_above_hull_meV_per_atom": 0, "cohesive_energy_eV_per_atom": 3.88, "band_gap_eV": 4.17, "gap_is_direct": false, "least_direct_gap_eV": 4.18, "density_g_per_cm3": 3.95, "volume_Å3_per_atom": 26.48, "magnetic_order": "none", "formation_energy_with_spin_orbit_eV_per_atom": -1.892, "band_gap_with_spin_orbit_eV": 4.15, "least_direct_gap_with_spin_orbit_eV": 4.15, "dimensions_of_bonding": 2, "is_polar": false, "nearest_neighbours_Å": {"Hf–Cl": 2.46, "Cd–Cl": 2.63}, "neighbours": {"Cd": "6 Cl at 2.63 Å [CdCl₆ octahedron, angles 82 to 93°]", "Hf": "6 Cl at 2.46 Å [HfCl₆ octahedron]", "Cl": "1 Hf at 2.46 Å and 1 Cd at 2.63 Å (Hf–Cl–Cd 95°)"}, "shortest_distances_of_other_pairs_Å": {"Cd–Hf": 3.74}, "lowest_mixture_of_other_formulas": [{"formula": "HfCl4", "space_group": "P2/c", "share_of_atoms": 0.625, "formation_energy_eV_per_atom": -2.168, "structure_is_from": "the Materials Project"}, {"formula": "CdCl2", "space_group": "R-3m", "share_of_atoms": 0.375, "formation_energy_eV_per_atom": -1.429, "structure_is_from": "the Materials Project"}], "energy_above_that_mixture_meV_per_atom": -3}, "structure": {"cell": {"a": 6.474, "c": 11.673}, "sites": [["Cd", "2a", 0, 0, 0.25], ["Hf", "2c", "1/3", "2/3", 0.25], ["Cl", "12i", 0.0288, 0.3535, 0.1273]], "relaxed_in": "r²SCAN+rVV10", "before_relaxation": {"source": "a calculated one, made by putting other elements into a structure from the Materials Project or the Crystallography Open Database and relaxing it with the learned potential PET-OMat", "space_group": "P-31c", "cell": {"a": 6.678, "c": 13.699}, "sites": [["Cd", "2a", 0, 0, 0.25], ["Hf", "2c", "1/3", "2/3", 0.25], ["Cl", "12i", 0.045, 0.3562, 0.1443]]}}, "notes_on_the_results": {"notes": ["DFT reaches this structure both by itself and after a learned potential has taken the relaxation's first steps. No distortion of lower symmetry was looked for, except any that an order of spins or orbitals brings, so the crystal may be unstable against one.", "The strongest bonds, judged by their lengths, form layers, and the shortest contact between those is Cl–Cl at 3.64 Å.", "No moments survive from a start with parallel spins.", "The band gap is indirect, from a point near k = (0.6, −0.21, 0.11) to Γ. The least direct gap lies at Γ. Here k is in the reciprocal axes of the conventional cell."]}, "run_times": {"relaxation_and_ground_state": ["r²SCAN+rVV10 single point, 2 runs (16 atoms, 32 k-points, spin-polarised): 8 to 9 s each on 16 vCPUs (AMD EPYC).", "r²SCAN+rVV10 single point (16 atoms, 18 k-points): 11 s on 4 vCPUs (Intel Xeon Platinum 8259CL).", "r²SCAN+rVV10 relaxation, 5 runs (16 atoms): from 7 s (18 k-points, 2 steps) to 63 s (12 k-points, 7 steps) on 4 vCPUs, summing to 2.2 min.", "r²SCAN+rVV10 single point with band energies, 2 runs (16 atoms, 32 k-points): 13 s (bands at 34 k-points) and 16 s (bands at 39 k-points) on 4 vCPUs.", "r²SCAN+rVV10+SOC single point with band energies (16 atoms, 18 k-points, bands at 8 k-points): 31 s on 4 vCPUs (Intel Xeon 6975P-C).", "Together these used 18 vCPU-minutes."]}}